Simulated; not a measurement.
{"formula": "La2WO6", "space_group": "P2_1/c", "property": "relaxed structure and formation energy", "method": {"name": "r²SCAN", "program": "dft", "known_error": "On oxides and halides in our tests, it missed measured formation enthalpies by 0.07 eV per atom and volumes by 1% on average. Its competing phases and elements may have used any of our builds. Put on one zero, their energies agreed within 0.13 meV per atom in nine of ten, but about one magnetic run in fifty ended in another state."}, "notes": ["The values with spin–orbit coupling rest on a further run, with no atom moved. All the others leave it out.", "The hull is built from a list of measured and predicted phases of these elements, in the same method. Most of those were relaxed by a learned potential and then loosely by DFT, which in a few left the potential's cell as it was.", "In our tests the cohesive energies of 22 transition metals missed by 0.4 eV per atom on average, and a compound carries its elements' errors in proportion.", "A label such as O1 counts that element's sites, in the structure's order.", "The formation energy is relative to double hcp La, bcc W and O₂ molecules.", "In a wide-gap oxide of Ti, V, Nb, Ta, Mo or W, the gap in r²SCAN is typically 0 to 15% below the measured edge of absorption, by our tests."], "structure": {"cell": {"a": 5.6, "b": 6.224, "c": 9.266, "beta": 121.77}, "sites": [["La", "4e", 0.2873, 0.0818, 0.7529], ["W", "2a", 0, 0, 0], ["O", "4e", 0.084, 0.0656, 0.2234], ["O", "4e", 0.216, 0.7386, 0.0808], ["O", "4e", 0.3331, 0.1518, 0.0477]], "relaxed_in": "r²SCAN", "before_relaxation": {"source": "a calculated one from the Alexandria database", "space_group": "P2_1/c", "cell": {"a": 5.729, "b": 6.099, "c": 9.713, "beta": 120.59}, "sites": [["La", "4e", 0.3008, 0.0718, 0.7637], ["W", "2a", 0, 0, 0], ["O", "4e", 0.0448, 0.0943, 0.2033], ["O", "4e", 0.2434, 0.749, 0.1053], ["O", "4e", 0.3221, 0.1686, 0.0465]]}}, "values": {"formation_energy_eV_per_atom": -3.213, "energy_above_hull_meV_per_atom": 61, "cohesive_energy_eV_per_atom": 6.87, "band_gap_eV": 3.5, "gap_is_direct": false, "least_direct_gap_eV": 3.63, "density_g_per_cm3": 6.74, "volume_Å3_per_atom": 15.26, "magnetic_order": "none", "formation_energy_with_spin_orbit_eV_per_atom": -3.207, "band_gap_with_spin_orbit_eV": 3.45, "least_direct_gap_with_spin_orbit_eV": 3.58, "dimensions_of_bonding": 3, "is_polar": false, "nearest_neighbours_Å": {"W–O": 1.91, "La–O": 2.39}, "neighbours": {"La": "8 O (7 at 2.39 to 2.64 and 1 at 3.05 Å) [1 more O at 3.53 Å]", "W": "6 O (2 at 1.91, 2 at 1.92 and 2 at 1.93 Å) [WO₆ octahedron]", "O1": "1 W at 1.91 Å and 2 La at 2.39 and 2.42 Å", "O2": "1 W at 1.93 Å and 3 La (1 at 2.45, 1 at 2.62 and 1 at 3.05 Å)", "O3": "1 W at 1.92 Å and 3 La (1 at 2.43 and 2 at 2.64 Å)"}, "shortest_distances_of_other_pairs_Å": {"La–W": 3.3, "La–La": 3.94}, "lowest_mixture_of_other_formulas": [{"formula": "La2W2O9", "space_group": "P2_1/c", "share_of_atoms": 0.578, "formation_energy_eV_per_atom": -3.036, "structure_is_by_analogy": true}, {"formula": "La6WO12", "space_group": "R-3", "share_of_atoms": 0.422, "formation_energy_eV_per_atom": -3.503, "structure_is_from": "the Materials Project"}], "energy_above_that_mixture_meV_per_atom": 21}, "measured": ["Measured on La2WO6 (phase not stated): formation enthalpy -2807 kJ/mol.", "Measured on La2WO6 (Pmn21): volume 15.04 Å³/atom (298 K, diffraction)."], "notes_on_the_results": {"notes": ["DFT reaches this structure both by itself and after a learned potential has taken the relaxation's first steps. No distortion of lower symmetry was looked for, except any that an order of spins or orbitals brings, so the crystal may be unstable against one.", "Through its 8 O, La shares a face with 1 W, edges with 4 La and 2 W, and corners with 6 La and 1 W. Through its 6 O, W shares faces with 2 La, edges with 4 La, and corners with 2 La.", "The crystal lies 61 meV per atom above another structure of this formula, one from the Materials Project in space group P2_12_12_1. That structure has a formation energy of −3.274 eV per atom and 14.9 Å³ per atom, and is listed with 36 atoms in its primitive cell. On its own mesh of k-points, that structure's gap is 3.8 eV in r²SCAN.", "The La₂W₂O₉ in the mixture lies 4 meV per atom below a measured form, which is in space group P-1 (COD 1507758).", "No moments survive from a start with parallel spins.", "The band gap is indirect, from a point near k = (0, 0.4, 0) to Γ. The least direct gap lies at Γ. Here k is in the reciprocal axes of the conventional cell."]}, "run_times": {"relaxation_and_ground_state": ["The learned potential PET-MAD, first guess at the structure, which DFT may not use (18 atoms): 12 s on 4 vCPUs (AMD EPYC).", "r²SCAN single point, 3 runs (18 atoms): from 9 s (24 k-points) to 17 s (36 k-points, spin-polarised) on 4 vCPUs (AMD EPYC), summing to 43 s.", "r²SCAN single point (18 atoms, 140 k-points): 9 s on 16 vCPUs (AMD EPYC).", "r²SCAN relaxation, 2 runs (18 atoms, 6 steps): 10 s (36 k-points) and 10 s (24 k-points) on 16 vCPUs (AMD EPYC).", "r²SCAN single point with band energies (18 atoms, 36 k-points, bands at 96 k-points): 10 s on 16 vCPUs (AMD EPYC).", "r²SCAN single point with band energies (18 atoms, 36 k-points, bands at 14 k-points): 11 s on 4 vCPUs (AMD EPYC).", "r²SCAN+SOC single point with band energies (18 atoms, 24 k-points, bands at 15 k-points): 16 s on 16 vCPUs (AMD EPYC).", "Together these used 19 vCPU-minutes."]}}